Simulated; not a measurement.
{"formula": "Ba2MgGa2P4", "space_group": "C2/m", "property": "point defect", "of": {"defect": "O on P's site", "site": ["P", "4i", 0.4794, 0, 0.2307]}, "method": {"name": "HSE06 supercell at one k-point, with the atoms held where r²SCAN left them after a search in PBEsol, and corrected for its size", "program": "VASP 6.6.1, with our DFT code for the band gap and the permittivities, and pydefect 0.10.1 for the correction"}, "notes": ["Charges from +1 to −1 were calculated, in a supercell of 54 atoms whose images lie 10.6 Å apart. There, at one mean-value k-point, away from Γ, VASP relaxed twelve defect structures with PBEsol, and then, with r²SCAN, the best at each charge that the defect held. A relaxation stops, often at its first step in the second functional, once it is predicted to gain under 4 meV more in the first or 8 meV in the second, and that gain is counted. One that runs out of steps may have up to 50 meV left. The size correction (after Kumagai and Oba) uses a static permittivity of 18 to 36 by axis. Of two sites it is on the one that is lowest at a charge of +1, by 0.90 eV in PBEsol. Its other charges were started only there, and on another site its levels may differ.", "Only the nearest neighbours are listed, so longer bonds may be left out.", "A shallow level's depth isn't the hybrid's own, since the model takes its mass and permittivity from the study in r²SCAN."], "caution": "Some of these results are doubtful; see the notes after them.", "structure": {"cell": {"a": 15.57, "b": 3.944, "c": 7.37, "beta": 108.85}, "sites": [["Ba", "4i", 0.1223, 0, 0.5443], ["Mg", "2a", 0, 0, 0], ["Ga", "4i", 0.3335, 0, 0.0152], ["P", "4i", 0.214, 0, 0.1839], ["P", "4i", 0.4794, 0, 0.2307]], "relaxed_in": "r²SCAN", "starting_structure": "a calculated one from the Alexandria database"}, "values": {"host_band_gap_eV": 0.91, "stable_charges": [1, 0], "transition_levels": [{"charges": "+1/0", "above_valence_band_eV": 0.9, "below_conduction_band_eV": 0.01, "kind": "shallow donor"}]}, "ground_state": {"method": "r²SCAN", "program": "our DFT code", "energy_above_hull_meV_per_atom": 72, "magnetic_order": "none"}, "notes_on_the_results": {"notes": ["VASP then ran HSE06 on three of the defect's structures and on the perfect cell, with the atoms held. Those are the states that were stable in r²SCAN or might become so, and the hybrid hasn't tested any other charge. The valence-band top is the perfect cell's highest level, moved by r²SCAN's step from its k-point to the true top, and the gap of 0.9 eV is HSE06's by our DFT code.", "As the Fermi level rises through the gap, the defect's charge goes from +1 to 0. (+1/0) is shallow: no deeper state of its electron was found, and a hydrogen-like model with a calculated band mass of 0.45 free-electron masses binds it by roughly 0.011 eV. No negative state was found to be stable in the gap (though the crossing (+1/−1) lies only 0.09 eV inside the conduction band).", "Counting from the valence-band top, the study from r²SCAN's energies, in the same gap, has (+1/0) shallow, about 0.011 eV from the conduction-band bottom by a hydrogen-like model.", "At a charge of +1, it has 1 Ga at 1.87 Å and 2 Mg at 2.12 Å, where P had 1 Ga at 2.31 Å, 2 Mg at 2.69 Å and 4 Ba at 3.29 Å (of which 4 Ba are now 3.69 to 3.97 Å away), and lies 0.7 Å off the site.", "In HSE06 some of the charge is in a band at a charge of 0, so that state is left out.", "These further numbers aren't settled. A state at a charge of 0 isn't counted, since some of the charge is in a band. If it is counted, then by HSE06's own states, at +1, 0 and −1, (+1/0) lies 0.21 eV inside the conduction band. The energy of so spread an electron depends on the cell. At its one k-point, the perfect crystal's lowest empty level lies 0.44 eV above the conduction-band bottom, and the electron gains up to 0.10 eV by exchange with itself.", "The remaining notes are on the crystal's structure and ground state.", "At its size, the gap in r²SCAN is typically 20 to 40% too narrow, by our tests, and can be under half the real one."], "on_the_method": {"known_error": "Twenty donors' levels were 0.13 eV from measured ones on average, but the eight deeper than 0.1 eV were 0.3 off and the worst 1.2."}}, "run_times": {"this_property": ["Our DFT code, r²SCAN single point (9 atoms, 48 k-points): 11 s on 4 vCPUs (AMD EPYC).", "Our DFT code, HSE06 single point with band energies (9 atoms, 80 k-points, bands at 5 k-points): 2.4 min on 16 vCPUs (AMD EPYC).", "Our DFT code, r²SCAN single point with band energies (9 atoms, 96 k-points, bands at 4 k-points): 13 s on 4 vCPUs (AMD EPYC).", "Our DFT code, r²SCAN DFPT Γ-point phonons, permittivity and Born charges with their ground state (9 atoms, 135 k-points, 450-point k-mesh for the density and further k-points of its own for the field's response): 72 s on 16 vCPUs (AMD EPYC).", "pydefect, finite-size charge corrections, 13 runs: 2 to 3 s each on 4 vCPUs (AMD EPYC), summing to 27 s.", "Its runs, timed or not, include those on the perfect crystal, and the semilocal search for the defect's structures."]}}